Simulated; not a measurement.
{"formula": "LiCdF4", "space_group": "P-1", "property": "magnetic ground state among collinear orders", "method": {"name": "r²SCAN", "program": "dft", "known_error": "On insulators without a U in our tests, it told rightly whether a magnet has a net moment or is an antiferromagnet in 124 of 135, missed measured ordered moments by 0.4 μB on average, and gave an order to 9 of 22 that really have none. Its competing phases and elements may have used any of our builds. Put on one zero, their energies agreed within 0.13 meV per atom in nine of ten, but about one magnetic run in fifty ended in another state."}, "notes": ["The moments are spins alone, and a site's is that within a sphere whose radius is about 0.4 of its atom's shortest bond.", "A label such as F1 counts that element's sites, in the structure's order.", "Where the moments lie on non-metals, the gap in r²SCAN can be far narrower than a hybrid functional's."], "caution": "Some of these results are doubtful; see the notes after them.", "structure": {"cell": {"a": 5.243, "b": 5.503, "c": 6.048, "alpha": 115.5, "beta": 108.82, "gamma": 96.65}, "sites": [["Li", "2i", 0.1381, 0.3971, 0.3127], ["Cd", "2i", 0.3358, 0.1481, 0.7613], ["F", "2i", 0.0175, 0.7239, 0.4569], ["F", "2i", 0.2295, 0.8819, 0.9564], ["F", "2i", 0.3475, 0.4783, 0.1434], ["F", "2i", 0.3628, 0.1229, 0.3528]], "relaxed_in": "r²SCAN", "starting_structure": "a calculated one from the Alexandria database"}, "values": {"magnetic_order": "ferromagnetic", "kind_of_order_is_decided_in_this_method": false, "net_moment_μB_per_formula_unit": 1.0, "magnetisation_T": 0.16, "site_moments_μB": {"F1": 0.04, "F2": 0.44, "F3": 0.04, "F4": 0.46}, "list_of_orders": [{"order": "parallel spins", "energy_meV_per_magnetic_atom": 0}, {"order": "spins opposed in none of the F2–F2 pairs at 2.76 Å, all at 2.95 Å and none of the F4–F4 pairs at 3.62 Å", "energy_meV_per_magnetic_atom": 0.0}, {"order": "spins opposed in none of the F2–F2 pairs at 2.76 Å, none at 2.95 Å and all of the F4–F4 pairs at 3.62 Å", "energy_meV_per_magnetic_atom": 0.1}]}, "ground_state": {"method": "r²SCAN", "program": "dft", "energy_above_hull_meV_per_atom": 93}, "notes_on_the_results": {"notes": ["By their coarse meshes of k-points, the list's energies can be several meV off.", "The lowest orders that were compared lie within 1 meV per magnetic atom of each other, so in this method the crystal would order only below about 10 K, if at all, unless other pairs of spins couple more strongly.", "The magnetic order is undecided, since the lowest states are too close to rank with confidence. One of them has opposed spins and no net moment, and the values are for another.", "This is the lowest state found from 35 collinear starts. The list's distances and energies, per magnetic atom, are from rougher runs with fewer k-points, on the structure relaxed from parallel spins. With the full k-points, and relaxed only where that promised a gain, the best other state lies 0.1 meV per magnetic atom higher. The gap depends on the order: in r²SCAN and on the same k-points, another state, with opposed spins and no net moment, has a gap that is 0.11 eV wider. The list leaves out further states, from +0.2 up. The atoms that count as magnetic here are half of the F."]}}